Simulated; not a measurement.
{"formula": "K2LaSmSe4", "space_group": "P2/m", "property": "band gap", "method": {"name": "HSE06, without phonons or spin–orbit coupling", "program": "our DFT code", "known_error": "In our tests on six semiconductors with 4f electrons in the core, HSE06's gap was narrower than the measured one, mostly an edge of absorption, by 0.35 eV on average and by up to 0.6."}, "notes": ["Real 4f levels can lie within the gap, and absorb light below it.", "Coordinates of k are in the reciprocal axes of the conventional cell.", "The remaining notes are on the crystal's structure and ground state.", "Sm is calculated as trivalent, with its 4f electrons held in the core, so their moment and levels are left out. Its PAW file is pslibrary's, regenerated with an added f projector that was set by agreement with VASP.", "Sm's empty 4f level may really lie below the conduction band, and narrow the gap."], "structure": {"cell": {"a": 7.51, "b": 4.333, "c": 7.957, "beta": 108.33}, "sites": [["K", "1a", 0, 0, 0], ["K", "1e", 0.5, 0.5, 0], ["La", "1f", 0, 0.5, 0.5], ["Sm", "1g", 0.5, 0, 0.5], ["Se", "2m", 0.2453, 0, 0.7151], ["Se", "2n", 0.2688, 0.5, 0.2876]], "relaxed_in": "r²SCAN+rVV10", "starting_structure": "a calculated one from the Alexandria database"}, "values": {"band_gap_eV": 2.79, "gap_type": "indirect, but nearly direct", "valence_top_at": "Γ", "conduction_bottom_at": "zone-boundary point k = (0.5, 0.5, −0.5)", "least_direct_gap_eV": 2.81, "least_direct_gap_at": "Γ"}, "ground_state": {"method": "r²SCAN+rVV10", "program": "our DFT code", "energy_above_hull_meV_per_atom": 4, "band_gap_eV": 2.35, "magnetic_order_without_4f_moments": "none"}, "run_times": {"this_property": ["Our DFT code, HSE06 single point with band energies (8 atoms, 48 k-points, bands at 6 k-points): 3.3 min on 16 vCPUs (Intel Xeon)."]}}